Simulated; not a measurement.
{"formula": "K4MgCl6", "space_group": "R-3c", "property": "spin–orbit splittings at the band edges", "method": {"name": "r²SCAN with spin–orbit coupling", "program": "dft", "known_error": "In our tests on 11 semiconductors with no atom heavier than tellurium, r²SCAN's split-off energies were typically 5% under the measured ones (in Carrier and Wei, arXiv:cond-mat/0403409), while its gaps are usually too narrow, and its spin splittings have had only one test against measurement (Sakano et al., arXiv:1205.3005)."}, "notes": ["The bands, and so the gap, were made self-consistent with spin–orbit coupling, with no atom moved.", "The crystal has an inversion, which with time reversal keeps every level twofold, so no band's spins are split.", "Coordinates of k are in the reciprocal axes of the conventional cell.", "The remaining notes are on the crystal's structure and ground state.", "The gap of a halide in r²SCAN+rVV10 is typically 25 to 35% too narrow, by our tests."], "values": {"r²SCAN_gap_without_the_coupling_eV": 5.84, "r²SCAN_gap_with_the_coupling_eV": 5.84, "valence_top_at": "near k = (0, 0.58, 0.42)", "conduction_bottom_at": "Γ", "valence_spin_splitting_meV": 0, "valence_spin_splitting_coefficient_α_eV_Å": 0, "conduction_spin_splitting_meV": 0, "conduction_spin_splitting_coefficient_α_eV_Å": 0}, "structure": {"cell": {"a": 11.839, "c": 14.731}, "sites": [["K", "6a", 0, 0, 0.25], ["K", "18e", 0.3735, 0, 0.25], ["Mg", "6b", 0, 0, 0], ["Cl", "36f", 0.0293, 0.187, 0.4009]], "relaxed_in": "r²SCAN+rVV10", "starting_structure": "a calculated one from the Alexandria database"}, "ground_state": {"method": "r²SCAN+rVV10", "program": "dft", "energy_above_hull_meV_per_atom": 0, "magnetic_order": "none"}, "notes_on_the_results": {"notes": ["Without the coupling, neither edge is a threefold level that lies clear of the other bands, so no split-off energy is given."]}, "run_times": {"this_property": ["r²SCAN single point, 2 runs (22 atoms): 17 s (3×3×3 k-mesh) and 44 s (80 k-points) on 4 vCPUs (Intel Xeon).", "r²SCAN single point with band energies, 2 runs (22 atoms, 3×3×3 k-mesh): 7 s (bands at 21 k-points) and 9 s (bands at 28 k-points) on 16 vCPUs (AMD EPYC).", "r²SCAN+SOC single point with band energies (22 atoms, 3×3×3 k-mesh, with a search for the band edges over many further k-points): 20 s on 16 vCPUs (Intel Xeon).", "Together these used 14 vCPU-minutes."]}}